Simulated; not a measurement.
{"formula": "MgPd4Cu3", "space_group": "P4/mmm", "property": "optical response and colour of a metal", "method": {"name": "r²SCAN", "program": "dft", "known_error": "In our tests on 21 metals, its reflectance near 633 nm missed the measured one by 4 percentage points in the median, but by 19 to 28 in copper, TiN and AuAl₂, and in an earlier test by 38 in VN."}, "notes": ["The spectrum is that of independent particles, without local fields or spin–orbit coupling. The free electrons' damping isn't calculated, but taken as 0.1 eV. The transitions between bands are smeared by 0.1 eV, and their lifetimes, which would smooth peaks and dips, are left out.", "A reflectance is a flat surface's at normal incidence, and the colour is that of its mirror reflection in daylight. They and ε are means over polarisations. The film is free-standing and has that mean ε, and the sunlight is AM1.5G. The sphere is far smaller than the wavelength, and a value for a range is a mean over photon energy.", "r²SCAN puts the filled d bands of Cu too high, so any transitions from them begin too low, in a true metal by some tenths of an eV.", "The lowest plasmon is taken as the first energy at which ε₁ rises through zero with an ε₂ under 2, or under 5 if that zero is sharp."], "values": {"unscreened_plasma_energy_of_free_electrons_eV": 5.69, "least_unscreened_plasma_energy_over_polarisations_eV": 5.56, "polarisation_of_plasmon_and_onset": "none, as they are those of the mean ε", "lowest_plasmon_eV": null, "interband_onset_eV": null, "reflectance_percent": {"450 nm": 55, "550 nm": 61, "633 nm": 64, "650 nm": 64}, "permittivity_at_633_nm": {"ε1": -9.3, "ε2": 20}, "interband_ε2": {"0.5 eV": 7.6, "0.75 eV": 12, "1 eV": 23, "1.25 eV": 32, "1.5 eV": 31, "2 eV": 19, "3 eV": 9.4, "5 eV": 6.0}, "plasmonic_quality_−ε1/ε2_at_633_nm": 0.47, "colour_CIELAB": {"L*": 83, "a*": 0, "b*": 5, "C*": 5}, "sunlight_absorbed_by_an_opaque_piece_percent": 37, "daylight_through_a_10_nm_film_percent": 26, "width_of_hyperbolic_range_eV": 0.0, "absorption_of_a_small_sphere_in_water_um2_per_um3": {"400 to 700 nm": 20, "700 to 1350 nm": 4.8}, "mean_interband_ε2_from_800_to_2500_nm": 22}, "structure": {"cell": {"a": 4.26, "c": 6.037}, "sites": [["Mg", "1a", 0, 0, 0], ["Pd", "4i", 0, 0.5, 0.256], ["Cu", "1b", 0, 0, 0.5], ["Cu", "1c", 0.5, 0.5, 0], ["Cu", "1d", 0.5, 0.5, 0.5]], "relaxed_in": "r²SCAN", "starting_structure": "a calculated one from the Alexandria database"}, "ground_state": {"method": "r²SCAN", "program": "dft", "energy_above_hull_meV_per_atom": 2, "magnetic_order": "none"}, "notes_on_the_results": {"notes": ["The free electrons' plasma energy is 5.69 eV (5.7 across c and 5.6 along c). The mean ε₁ first rises through zero at 1.02 eV, but with an ε₂ of 27 that is too damped to count as a plasmon. The mean ε has no plasmon up to 24 eV.", "Up to 8 eV, the mean ε₂ of the transitions between bands has a local peak of 32 at 1.4 eV. It is already over 1 at 0.3 eV, the lowest energy that is looked at, so no onset is given.", "The absorption of a small sphere of it in water has no strong, clear peak between 0.5 and 5 eV, but rises to 73 μm² per μm³ by 5 eV. The sphere's plasmon needs ε₁ near −3.5 and a small ε₂.", "From 0.98 eV to 1.03 eV, ε₁ is negative for one polarisation and positive for another, and that is the widest of several such stretches. But to count as hyperbolic it has to be larger in size than ε₂ in both, and no such range is 0.05 eV wide. Within that stretch it comes nearest at 1.01 eV, where ε is −0.86 + 26i across c and 1.1 + 29i along c."]}, "run_times": {"this_property": ["r²SCAN single point with independent-particle optics (8 atoms, 490 k-points, 245-point k-mesh for the optics, 126 bands, k·p interpolation between the k-points): 66 s on 4 vCPUs (AMD EPYC)."]}}